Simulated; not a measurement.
{"series": "Responses to fields and strains: ZrO2 with 2n Lu on cation sites and n anion vacancies, in a cell of 32 formula units, stress-free", "what_changes": "the number n", "about": "These values are gathered from the members' own records, and the series may have further members that aren't given here. A pair of members is compared in the methods that have both. The methods disagree on it if two put it in opposite orders, each by more than any stated margin, and it's otherwise too close to tell if one is within that margin. Signs are counted likewise. A percentage is null where the mean size is within the margin. Agreement between methods doesn't show that they're right.", "quantities": [{"quantity": "the polar phase's mean static permittivity", "methods_and_checks": ["DFT, for one domain at 0 K, from structures that the learned potential PET-MAD proposed. Each functional has its own relaxations. Against measurements, the static permittivity of stress-free cells in r²SCAN+rVV10 had errors of −31 to +145% (8 values) in HfO2 and its alloys and −11 to +27% (6 values) in ZrO2 and its alloys."], "members": [{"member": "n = 0 (Zr32O64)", "r²SCAN+rVV10": 25.0, "r²SCAN": 25.8, "PBEsol": 26.4, "LDA": 24.5, "HSE06": 24.8}, {"member": "n = 1 (Zr30Lu2O63)", "r²SCAN+rVV10": 24.9, "r²SCAN": 25.6, "PBEsol": 26.1, "LDA": 24.5, "HSE06": 24.7}, {"member": "n = 2 (Zr28Lu4O62)", "note": "In LDA and HSE06 the polar cell lies 25 to 26% of the way from the pure phase to the tetragonal phase, so its piezoelectric constants can be far from an undistorted one's. The polar phase's atoms moved further after its cell was relaxed, which leaves a stress of 0.3 GPa in LDA.", "r²SCAN+rVV10": 29.7, "r²SCAN": 29.0, "PBEsol": 29.8, "LDA": 36.0, "HSE06": 28.1}, {"member": "n = 3 (Zr26Lu6O61)", "note": "In every method the polar cell lies 37 to 40% of the way from the pure phase to the tetragonal phase, so its piezoelectric constants can be far from an undistorted one's.", "r²SCAN+rVV10": 27.9, "r²SCAN": 29.1, "PBEsol": 29.6, "LDA": 27.9, "HSE06": 28.2}], "agreement": {"margin": 0.3, "all methods": {"on_each_member's_sign": {"agree": 4, "disagree": 0}, "on_each_pair's_order": {"agree": 4, "disagree": 0, "too_close_to_tell": 2}}, "r²SCAN against r²SCAN+rVV10": {"on_each_member's_sign": {"agree": 4, "disagree": 0}, "on_each_pair's_order": {"agree": 4, "disagree": 0, "too_close_to_tell": 2}, "mean_difference": 0.5, "mean_absolute_difference_as_percent_of_the_mean_size": 3.2, "mean_absolute_difference_in_changes_between_members_as_percent_of_their_mean_size": 33.5}, "PBEsol against r²SCAN+rVV10": {"on_each_member's_sign": {"agree": 4, "disagree": 0}, "on_each_pair's_order": {"agree": 4, "disagree": 0, "too_close_to_tell": 2}, "mean_absolute_difference_as_percent_of_the_mean_size": 4.1, "mean_absolute_difference_in_changes_between_members_as_percent_of_their_mean_size": 28.9}, "LDA against r²SCAN+rVV10": {"on_each_member's_sign": {"agree": 4, "disagree": 0}, "on_each_pair's_order": {"agree": 5, "disagree": 0, "too_close_to_tell": 1}, "mean_difference": 1.35, "mean_absolute_difference_as_percent_of_the_mean_size": 6.7, "mean_absolute_difference_in_changes_between_members_as_percent_of_their_mean_size": 120.2}, "HSE06 against r²SCAN+rVV10": {"on_each_member's_sign": {"agree": 4, "disagree": 0}, "on_each_pair's_order": {"agree": 4, "disagree": 0, "too_close_to_tell": 2}, "mean_difference": -0.425, "mean_absolute_difference_as_percent_of_the_mean_size": 2.1, "mean_absolute_difference_in_changes_between_members_as_percent_of_their_mean_size": 32.9}}}, {"quantity": "the polar phase's e33, in C/m²", "methods_and_checks": ["DFT, for one domain at 0 K, from structures that the learned potential PET-MAD proposed. Each functional has its own relaxations. Signs are for an axis along the polarisation, as counted from the fluorite structure. This quantity wasn't checked against measurements in HfO2 or ZrO2."], "members": [{"member": "n = 0 (Zr32O64)", "r²SCAN+rVV10": -1.66, "r²SCAN": -1.48, "PBEsol": -1.56, "LDA": -1.78, "HSE06": -1.41}, {"member": "n = 1 (Zr30Lu2O63)", "r²SCAN+rVV10": -1.43, "r²SCAN": -1.24, "PBEsol": -1.33, "LDA": -1.55, "HSE06": -1.16}, {"member": "n = 2 (Zr28Lu4O62)", "note": "In LDA and HSE06 the polar cell lies 25 to 26% of the way from the pure phase to the tetragonal phase, so its piezoelectric constants can be far from an undistorted one's. The polar phase's atoms moved further after its cell was relaxed, which leaves a stress of 0.3 GPa in LDA.", "r²SCAN": -0.39, "PBEsol": -0.51, "LDA": 1.19, "HSE06": -0.24}, {"member": "n = 3 (Zr26Lu6O61)", "note": "In every method the polar cell lies 37 to 40% of the way from the pure phase to the tetragonal phase, so its piezoelectric constants can be far from an undistorted one's.", "r²SCAN": 0.28, "PBEsol": 0.31, "LDA": -0.16, "HSE06": 0.38}]}, {"quantity": "the polar phase's d33 with its plane clamped, in pm/V", "methods_and_checks": ["DFT, for one domain at 0 K, from structures that the learned potential PET-MAD proposed. Each functional has its own relaxations. Signs are for an axis along the polarisation, as counted from the fluorite structure. This quantity wasn't checked against measurements in HfO2 or ZrO2."], "members": [{"member": "n = 0 (Zr32O64)", "r²SCAN+rVV10": -4.43, "r²SCAN": -3.9, "PBEsol": -4.29, "LDA": -4.76, "HSE06": -3.56}, {"member": "n = 1 (Zr30Lu2O63)", "r²SCAN+rVV10": -3.84, "r²SCAN": -3.29, "PBEsol": -3.69, "LDA": -4.14, "HSE06": -2.95}, {"member": "n = 2 (Zr28Lu4O62)", "note": "In LDA and HSE06 the polar cell lies 25 to 26% of the way from the pure phase to the tetragonal phase, so its piezoelectric constants can be far from an undistorted one's. The polar phase's softest strain has a modulus of 38 GPa in r²SCAN+rVV10, 49 GPa in r²SCAN, 47 GPa in PBEsol, 29 GPa in LDA and 50 GPa in HSE06, so the constants d that involve it are uncertain. The polar phase's atoms moved further after its cell was relaxed, which leaves a stress of 0.3 GPa in LDA.", "r²SCAN": -0.95, "PBEsol": -1.37, "LDA": 7.18, "HSE06": -0.56}, {"member": "n = 3 (Zr26Lu6O61)", "note": "In every method the polar cell lies 37 to 40% of the way from the pure phase to the tetragonal phase, so its piezoelectric constants can be far from an undistorted one's.", "r²SCAN": 0.79, "PBEsol": 0.9, "LDA": -0.37, "HSE06": 1.03}]}, {"quantity": "the tetragonal phase's mean static permittivity", "methods_and_checks": ["DFT, for one domain at 0 K, from structures that the learned potential PET-MAD proposed. Each functional has its own relaxations. Against measurements, the static permittivity of stress-free cells in r²SCAN+rVV10 had errors of −31 to +145% (8 values) in HfO2 and its alloys and −11 to +27% (6 values) in ZrO2 and its alloys."], "members": [{"member": "n = 0 (Zr32O64)", "r²SCAN+rVV10": 48.7, "r²SCAN": 56.8, "PBEsol": 51.5, "LDA": 40.2, "HSE06": 52.3}, {"member": "n = 1 (Zr30Lu2O63)", "r²SCAN+rVV10": 40.9, "r²SCAN": 46.5, "PBEsol": 43.6, "LDA": 36.0, "HSE06": 43.4}, {"member": "n = 2 (Zr28Lu4O62)", "r²SCAN+rVV10": 33.7, "r²SCAN": 35.7, "PBEsol": 36.4, "LDA": 32.6, "HSE06": 33.9}, {"member": "n = 3 (Zr26Lu6O61)", "note": "In r²SCAN+rVV10 it's nearer to the cubic phase than to the tetragonal one. In r²SCAN and HSE06 the tetragonal cell has distorted with the cell's own period, and only 55 to 62% of the Hf and Zr that could have eight bonds keep them. That can halve its permittivity. The other methods are in a less distorted form.", "r²SCAN+rVV10": 35.0, "r²SCAN": 32.8, "PBEsol": 37.5, "LDA": 29.5, "HSE06": 30.8}], "agreement": {"margin": 0.4, "all methods": {"on_each_member's_sign": {"agree": 4, "disagree": 0}, "on_each_pair's_order": {"agree": 5, "disagree": 1}}, "r²SCAN against r²SCAN+rVV10": {"on_each_member's_sign": {"agree": 4, "disagree": 0}, "on_each_pair's_order": {"agree": 5, "disagree": 1}, "mean_difference": 3.37, "mean_absolute_difference_as_percent_of_the_mean_size": 11.3, "mean_absolute_difference_in_changes_between_members_as_percent_of_their_mean_size": 67.8}, "PBEsol against r²SCAN+rVV10": {"on_each_member's_sign": {"agree": 4, "disagree": 0}, "on_each_pair's_order": {"agree": 6, "disagree": 0}, "mean_difference": 2.67, "mean_absolute_difference_as_percent_of_the_mean_size": 6.8, "mean_absolute_difference_in_changes_between_members_as_percent_of_their_mean_size": 1.8}, "LDA against r²SCAN+rVV10": {"on_each_member's_sign": {"agree": 4, "disagree": 0}, "on_each_pair's_order": {"agree": 5, "disagree": 1}, "mean_difference": -5.0, "mean_absolute_difference_as_percent_of_the_mean_size": 12.6, "mean_absolute_difference_in_changes_between_members_as_percent_of_their_mean_size": 44.8}, "HSE06 against r²SCAN+rVV10": {"on_each_member's_sign": {"agree": 4, "disagree": 0}, "on_each_pair's_order": {"agree": 5, "disagree": 1}, "mean_difference": 0.525, "mean_absolute_difference_as_percent_of_the_mean_size": 6.6, "mean_absolute_difference_in_changes_between_members_as_percent_of_their_mean_size": 50.5}}}, {"quantity": "the monoclinic phase's mean static permittivity", "methods_and_checks": ["DFT, for one domain at 0 K, from structures that the learned potential PET-MAD proposed. Each functional has its own relaxations. Against measurements, the static permittivity of stress-free cells in r²SCAN+rVV10 had errors of −31 to +145% (8 values) in HfO2 and its alloys and −11 to +27% (6 values) in ZrO2 and its alloys."], "members": [{"member": "n = 0 (Zr32O64)", "r²SCAN+rVV10": 19.8, "r²SCAN": 20.1, "PBEsol": 20.6, "LDA": 19.5, "HSE06": 19.2}, {"member": "n = 1 (Zr30Lu2O63)", "r²SCAN+rVV10": 19.3, "r²SCAN": 19.7, "PBEsol": 20.2, "LDA": 19.0, "HSE06": 19.0}, {"member": "n = 2 (Zr28Lu4O62)", "r²SCAN+rVV10": 18.7, "r²SCAN": 19.1, "PBEsol": 19.6, "LDA": 18.4, "HSE06": 18.5}, {"member": "n = 3 (Zr26Lu6O61)", "note": "In every method the monoclinic cell lies 27 to 33% of the way from the pure phase to the tetragonal phase, so its permittivity can be far from an undistorted one's.", "r²SCAN+rVV10": 19.5, "r²SCAN": 19.7, "PBEsol": 20.2, "LDA": 19.1, "HSE06": 19.2}], "agreement": {"margin": 0.2, "all methods": {"on_each_member's_sign": {"agree": 4, "disagree": 0}, "on_each_pair's_order": {"agree": 3, "disagree": 0, "too_close_to_tell": 3}}, "r²SCAN against r²SCAN+rVV10": {"on_each_member's_sign": {"agree": 4, "disagree": 0}, "on_each_pair's_order": {"agree": 5, "disagree": 0, "too_close_to_tell": 1}, "mean_difference": 0.325, "mean_absolute_difference_as_percent_of_the_mean_size": 1.7, "mean_absolute_difference_in_changes_between_members_as_percent_of_their_mean_size": 20.0}, "PBEsol against r²SCAN+rVV10": {"on_each_member's_sign": {"agree": 4, "disagree": 0}, "on_each_pair's_order": {"agree": 5, "disagree": 0, "too_close_to_tell": 1}, "mean_difference": 0.825, "mean_absolute_difference_as_percent_of_the_mean_size": 4.3, "mean_absolute_difference_in_changes_between_members_as_percent_of_their_mean_size": 20.0}, "LDA against r²SCAN+rVV10": {"on_each_member's_sign": {"agree": 4, "disagree": 0}, "on_each_pair's_order": {"agree": 5, "disagree": 0, "too_close_to_tell": 1}, "mean_difference": -0.325, "mean_absolute_difference_as_percent_of_the_mean_size": 1.7, "mean_absolute_difference_in_changes_between_members_as_percent_of_their_mean_size": 8.6}, "HSE06 against r²SCAN+rVV10": {"on_each_member's_sign": {"agree": 4, "disagree": 0}, "on_each_pair's_order": {"agree": 3, "disagree": 0, "too_close_to_tell": 3}, "mean_difference": -0.35, "mean_absolute_difference_as_percent_of_the_mean_size": 1.8, "mean_absolute_difference_in_changes_between_members_as_percent_of_their_mean_size": 34.3}}}]}